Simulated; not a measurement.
{"material": "amorphous In₉₀Sn₅W₅ oxide", "family": "amorphous oxide semiconductors", "design": {"base": "In", "second": "Sn", "second_percent": 5, "third": "W", "third_percent": 5, "fourth": null, "fourth_percent": 0}, "nominal_atomic_percent": {"In": 34.62, "O": 61.54, "Sn": 1.92, "W": 1.92}, "method": "One cell of this glass, which learned potentials quenched from the melt and DFT then relaxed. One cell's values scatter about the glass's. Springs kept the hot anions from pairing. So fast a quench leaves more disorder than a real glass has, and the composition may really crystallise or unmix. VASP then calculated the cells in r²SCAN+rVV10 at one k-point, without spin. A cell counts as relaxed if no force is over 0.15 eV/Å. A learned potential proposes how the ions follow a strain or a field, and directions in which it slides are pinned. That can leave one cell's modulus a fifth too high. The moduli are Voigt's averages, an upper bound. Neighbours are counted within 1.32 times the cation's usual distance to its three nearest anions, and their means are over the cations. The mean bond length averages each kind of bond's median. The formation energy is from the elements' crystals and molecules, whose runs had their own cutoff and k-meshes, with no correction. The electrons' responses are plain r²SCAN's. ε∞ is from our DFT code, by perturbation theory on a 3×3×3 mesh, with the cells as VASP had relaxed them. The ions' part of κ is VASP's, with Born charges from a finite field at one k-point. The spectrum is VASP's, of independent electrons on a 3×3×3 mesh, with the empty bands raised by HSE06's shift. Tauc's line is fitted where α is 30,000 to 200,000 per cm, and no gap is given where it ends well below the cells' lowest transitions. The index is at 633 nm, from our DFT code's ε∞, with that spectrum's dispersion.", "check_against_measurements": {"summary": "Against measurements on dense films and bulk glasses of oxides and oxynitrides, this method's mean error, and its root-mean-square error in a change, were: density 1% low and 5% (45 cases); Young's modulus 18% low and 21% (29 cases); index 1% high and 3% (34 cases); dielectric constant κ 3% low and 37% (76 cases); Tauc gap 13% low and 23% (31 cases, and 1 with no value). Over amorphous materials of all sorts, they were 1% high and 2% for 50 bond lengths, and 1% high and 13% for 53 coordination numbers. No formation energy or thermal conductivity was compared. Those cases had ε∞ from VASP's finite field at one k-point, so the index and κ with our DFT code's ε∞ haven't been compared with measurements.", "properties": {"density": {"bar": "met", "least_change_taken_as_resolved": "12%"}, "Young's modulus": {"bar": "missed, with an error in a change of 21% (23% among films), against a bar of 11% and 64% for predicting no change", "least_change_taken_as_resolved": "26%"}, "refractive index": {"bar": "missed, with an error in a change of 4.1% among films, against a bar of 3.5% and 19% for predicting no change", "least_change_taken_as_resolved": "7%"}, "dielectric constant κ": {"bar": "missed, with an error in a change of 37% (45% among films), against a bar of 15% and 90% for predicting no change", "least_change_taken_as_resolved": "57%"}, "mean bond length": {"bar": "missed, with an error in a change of 2.7% among films, against a bar of 2% and 22% for predicting no change", "least_change_taken_as_resolved": "4%"}, "mean coordination number": {"bar": "missed, with an error in a change of 13% (15% among films), against a bar of 10% and 69% for predicting no change", "least_change_taken_as_resolved": "17%"}}}, "atoms_in_the_cell": {"In": 34, "O": 61, "Sn": 2, "W": 2}, "density_g_per_cm3": 7.004, "youngs_modulus_gpa": 113.411, "mean_coordination": 5.684, "mean_bond_length_angstrom": 2.137, "formation_energy_ev_per_atom": -1.816, "static_dielectric_constant": 17.548, "refractive_index": 2.192, "tauc_gap_ev": 2.352, "bulk_modulus_gpa": 102.597, "shear_modulus_gpa": 43.097, "electronic_dielectric_constant": 4.514, "hse06_gap_between_levels_at_gamma_ev": 2.205, "failures": [], "structure_from_the_learned_potential": {"cubic_cell_side_angstrom": 10.966, "positions_angstrom": {"In": [[4.367, 1.23, 2.222], [0.996, 5.072, 4.219], [10.096, 0.332, 5.1], [6.046, 3.259, 4.834], [8.381, 5.322, 5.746], [1.324, 2.25, 2.298], [6.912, 0.323, 4.056], [4.867, 7.012, 10.924], [5.767, 8.042, 7.393], [6.093, 10.802, 10.095], [2.884, 10.209, 10.626], [0.072, 2.178, 10.246], [10.601, 5.742, 8.02], [0.912, 8.035, 5.196], [4.877, 1.252, 7.437], [5.908, 4.862, 8.265], [0.032, 8.28, 10.882], [1.447, 5.133, 10.601], [7.183, 5.641, 2.615], [7.59, 10.857, 7.102], [2.498, 7.755, 8.17], [9.348, 8.052, 2.76], [8.418, 2.748, 7.888], [3.444, 2.488, 9.953], [4.191, 4.462, 2.053], [6.765, 3.074, 0.28], [8.779, 8.273, 5.855], [3.879, 9.525, 5.179], [2.481, 7.295, 2.263], [9.211, 2.897, 2.85], [1.211, 10.186, 2.582], [5.732, 9.233, 2.058], [9.216, 5.323, 10.958], [8.924, 0.03, 1.286]], "O": [[1.82, 3.103, 0.156], [0.727, 8.739, 8.963], [8.278, 6.832, 4.03], [5.871, 5.208, 0.997], [4.24, 4.157, 5.791], [9.317, 6.795, 9.39], [4.93, 9.922, 6.91], [4.57, 7.594, 1.954], [8.728, 1.45, 6.193], [4.918, 10.5, 3.591], [6.378, 8.795, 0.061], [4.659, 3.218, 8.49], [0.492, 6.95, 3.377], [10.367, 6.807, 6.174], [8.298, 4.063, 1.384], [7.342, 1.025, 0.376], [7.565, 3.977, 9.52], [4.731, 2.742, 0.618], [2.371, 0.573, 1.486], [3.215, 2.861, 2.965], [1.865, 8.803, 0.919], [4.737, 10.64, 0.788], [1.081, 0.292, 9.884], [1.569, 5.984, 8.699], [0.102, 6.358, 0.639], [8.857, 0.944, 3.394], [0.515, 0.729, 6.823], [2.366, 8.922, 3.77], [7.696, 9.668, 2.532], [3.758, 8.405, 9.668], [6.234, 6.706, 9.32], [4.763, 7.512, 4.997], [9.666, 1.308, 8.966], [7.479, 6.947, 6.791], [2.973, 5.602, 3.502], [0.095, 3.848, 2.871], [7.988, 4.102, 4.077], [5.435, 5.145, 3.861], [9.655, 4.247, 7.017], [9.534, 9.848, 7.141], [3.123, 5.796, 0.663], [10.399, 9.491, 1.691], [1.103, 3.401, 5.56], [3.172, 1.372, 6.153], [0.781, 0.819, 3.87], [4.465, 6.342, 7.227], [1.815, 2.733, 8.307], [2.25, 8.909, 6.492], [6.16, 2.101, 3.009], [10.225, 9.232, 4.519], [2.217, 6.17, 5.729], [8.317, 7.001, 1.056], [6.942, 4.009, 6.682], [4.055, 0.563, 9.333], [9.328, 9.554, 10.247], [10.586, 4.22, 9.805], [10.331, 1.701, 1.218], [7.034, 9.323, 8.581], [7.369, 9.73, 5.399], [6.01, 1.366, 5.711], [6.748, 1.164, 8.495]], "Sn": [[10.621, 10.461, 8.674], [7.859, 8.034, 9.956]], "W": [[1.647, 2.114, 6.658], [3.993, 5.861, 5.273]]}}, "structure_relaxed_by_dft": {"cubic_cell_side_angstrom": 10.915, "positions_angstrom": {"In": [[4.348, 1.222, 2.21], [0.887, 5.121, 4.302], [10.031, 0.334, 5.064], [6.002, 3.257, 4.795], [8.341, 5.273, 5.722], [1.327, 2.28, 2.324], [6.9, 0.346, 4.01], [4.837, 6.975, 10.879], [5.732, 7.997, 7.404], [6.065, 10.748, 10.037], [2.885, 10.156, 10.561], [0.087, 2.147, 10.196], [10.578, 5.689, 7.958], [0.936, 8.066, 5.178], [4.861, 1.314, 7.407], [5.894, 4.848, 8.238], [0.066, 8.24, 10.823], [1.408, 5.113, 10.586], [7.134, 5.637, 2.587], [7.498, 10.769, 7.044], [2.515, 7.674, 8.098], [9.347, 8.001, 2.708], [8.369, 2.705, 7.86], [3.408, 2.473, 9.927], [4.152, 4.443, 2.058], [6.721, 3.049, 0.305], [8.733, 8.21, 5.781], [3.883, 9.56, 5.189], [2.48, 7.268, 2.279], [9.168, 2.9, 2.828], [1.23, 10.166, 2.574], [5.723, 9.173, 2.062], [9.114, 5.263, 10.831], [8.907, 0.032, 1.251]], "O": [[1.808, 3.102, 0.198], [0.721, 8.657, 8.882], [8.247, 6.805, 3.986], [5.83, 5.177, 0.98], [4.217, 4.158, 5.802], [9.257, 6.745, 9.287], [4.992, 9.911, 6.899], [4.574, 7.523, 1.981], [8.647, 1.42, 6.15], [4.911, 10.468, 3.568], [6.331, 8.744, 0.065], [4.625, 3.235, 8.48], [0.49, 6.973, 3.341], [10.341, 6.708, 6.07], [8.252, 4.06, 1.377], [7.316, 1.017, 0.357], [7.548, 3.966, 9.501], [4.691, 2.726, 0.624], [2.36, 0.606, 1.465], [3.225, 2.842, 3.009], [1.891, 8.753, 0.907], [4.718, 10.58, 0.787], [1.069, 0.251, 9.849], [1.581, 5.926, 8.673], [0.04, 6.322, 0.639], [8.833, 0.941, 3.354], [0.486, 0.68, 6.795], [2.398, 8.916, 3.759], [7.697, 9.611, 2.485], [3.764, 8.361, 9.603], [6.217, 6.665, 9.286], [4.734, 7.499, 5.01], [9.612, 1.278, 8.931], [7.425, 6.902, 6.74], [2.912, 5.565, 3.538], [0.087, 3.867, 2.913], [7.934, 4.087, 4.054], [5.393, 5.152, 3.847], [9.62, 4.185, 6.974], [9.459, 9.754, 7.099], [3.092, 5.775, 0.68], [10.392, 9.468, 1.669], [1.106, 3.381, 5.548], [3.159, 1.281, 6.099], [0.808, 0.844, 3.895], [4.386, 6.337, 7.239], [1.815, 2.649, 8.272], [2.265, 8.941, 6.49], [6.16, 2.122, 2.947], [10.19, 9.202, 4.481], [2.173, 6.202, 5.75], [8.261, 6.978, 1.012], [6.902, 3.97, 6.664], [4.035, 0.567, 9.275], [9.29, 9.508, 10.206], [10.543, 4.174, 9.738], [10.298, 1.713, 1.219], [7.019, 9.277, 8.56], [7.346, 9.674, 5.309], [5.948, 1.369, 5.651], [6.725, 1.178, 8.451]], "Sn": [[10.556, 10.385, 8.618], [7.836, 7.988, 9.94]], "W": [[1.637, 2.054, 6.607], [3.954, 5.852, 5.253]]}}, "run_times": ["r²SCAN response to a field in our DFT code, 4 runs (99 to 101 atoms): 28 to 35 s each on one H100."]}